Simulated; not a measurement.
{"material": "amorphous Zr₅₉Si₂₆Al₁₅", "family": "amorphous metals", "design": {"base": "Zr", "second": "Si", "second_percent": 26, "third": "Al", "third_percent": 15, "fourth": null, "fourth_percent": 0}, "nominal_atomic_percent": {"Al": 15.0, "Si": 26.0, "Zr": 59.0}, "method": "One cell of this glass, which learned potentials quenched from the melt and DFT then relaxed. One cell's values scatter about the glass's. So fast a quench leaves more disorder than a real glass has, and the composition may really crystallise or unmix. VASP then calculated the cells in r²SCAN at one k-point, without spin. A cell counts as relaxed if no force is over 0.15 eV/Å. For the moduli, our DFT code relaxed the atoms of this cell further, to a tolerance of 0.01 eV/Å, in r²SCAN at one k-point, at VASP's volume and with spin treated as in VASP. No atom moved by more than 0.05 Å. Our DFT code then relaxed the atoms again under each of six strains, at ±1%. A cell gives no moduli if an atom then moves by over 0.15 Å. One k-point is coarse for a metal, so a finer mesh could move the moduli either way. The moduli are Voigt's averages, an upper bound. Neighbours are counted within the mean of their solid-angle shells, and their means are over the atoms. The mean bond length averages each kind of bond's median. The formation energy is from the elements' crystals and molecules, whose runs had their own cutoff and k-meshes, with no correction.", "check_against_measurements": {"summary": "Against measurements on amorphous metals, this method's mean error, and its root-mean-square error in a change, were: density 3% high and 9% (31 cases); Young's modulus 9% low and 17% (58 cases, and 2 with no value). Over amorphous materials of all sorts, they were 1% high and 2% for 50 bond lengths, and 1% high and 13% for 53 coordination numbers. No formation energy or thermal conductivity was compared. Magnetisations were compared almost only for alloys rich in Fe, Co and Ni. The spins start parallel, so a dilute alloy can keep a moment here and really be no ferromagnet, as Co₄₅Y₅₅ did, with 0.12 T. Moduli for which DFT relaxed the atoms under strain, as here, weren't compared with measurements. In those that were, a learned potential proposed how the atoms shift, which relaxes them less fully, and so gives stiffer values. So this record's method is probably further below measured moduli, on average, than that comparison shows.", "properties": {"density": {"bar": "missed, with an error in a change of 9%, against a bar of 5.5% and 80% for predicting no change", "least_change_taken_as_resolved": "10%"}, "Young's modulus": {"bar": "unchecked", "least_change_taken_as_resolved": "22%"}}}, "atoms_in_the_cell": {"Al": 14, "Si": 25, "Zr": 57}, "density_g_per_cm3": 5.519, "youngs_modulus_gpa": 110.605, "mean_coordination": 11.979, "mean_bond_length_angstrom": 3.046, "formation_energy_ev_per_atom": -0.54, "bulk_modulus_gpa": 112.917, "shear_modulus_gpa": 41.371, "failures": [], "structure_from_the_learned_potential": {"cubic_cell_side_angstrom": 12.362, "positions_angstrom": {"Al": [[7.815, 4.653, 7.746], [0.114, 4.456, 11.256], [7.983, 9.545, 10.904], [0.029, 5.027, 6.856], [6.037, 8.439, 8.506], [6.424, 6.685, 3.11], [11.406, 7.338, 8.784], [0.822, 7.77, 7.033], [2.076, 6.719, 5.054], [2.479, 10.616, 2.626], [2.427, 0.893, 7.107], [11.832, 12.11, 12.081], [6.439, 12.123, 6.432], [10.482, 10.05, 4.341]], "Si": [[7.681, 6.28, 0.892], [1.037, 1.655, 11.139], [5.705, 9.765, 6.335], [2.506, 11.033, 10.866], [0.63, 2.594, 5.861], [11.68, 8.842, 2.505], [1.703, 10.515, 7.201], [4.723, 1.668, 0.279], [3.835, 7.857, 9.67], [10.516, 5.016, 3.152], [8.511, 2.813, 5.531], [4.614, 7.324, 1.45], [3.606, 3.675, 8.989], [7.369, 11.718, 1.651], [9.277, 12.23, 3.032], [0.045, 7.223, 11.052], [10.194, 1.257, 0.981], [8.529, 2.849, 10.752], [4.347, 1.716, 4.885], [4.432, 6.232, 5.738], [10.232, 12.221, 8.377], [6.204, 0.163, 9.21], [9.254, 8.358, 5.823], [1.9, 4.827, 1.507], [4.595, 5.222, 10.711]], "Zr": [[1.884, 5.867, 9.111], [10.511, 2.272, 3.712], [1.015, 2.896, 8.71], [9.613, 5.331, 5.691], [4.169, 10.793, 8.625], [8.119, 1.735, 8.206], [4.863, 12.073, 2.463], [3.891, 5.474, 3.288], [7.439, 1.97, 0.933], [8.021, 10.491, 8.114], [10.695, 2.471, 7.168], [5.275, 5.698, 8.202], [9.724, 10.275, 1.058], [8.606, 7.37, 8.595], [5.074, 2.025, 7.441], [10.695, 9.993, 10.203], [10.871, 1.851, 10.377], [1.415, 8.981, 9.516], [9.619, 7.347, 11.701], [6.966, 1.222, 4.015], [3.527, 8.347, 7.01], [4.431, 8.707, 3.895], [2.959, 3.967, 6.187], [1.876, 7.655, 2.39], [2.831, 3.473, 11.695], [0.59, 12.054, 9.219], [7.859, 4.266, 3.113], [5.886, 2.669, 10.398], [3.766, 9.509, 0.214], [11.999, 11.827, 2.581], [3.751, 11.376, 5.408], [6.011, 4.058, 5.329], [8.544, 0.052, 11.005], [11.618, 7.214, 4.71], [11.932, 6.356, 1.232], [12.304, 12.293, 5.916], [5.957, 7.565, 11.328], [0.219, 2.613, 1.254], [11.207, 9.837, 7.225], [9.733, 4.232, 0.537], [0.715, 4.469, 3.868], [3.649, 2.794, 2.53], [9.281, 0.007, 5.758], [1.782, 1.078, 3.849], [10.341, 4.717, 9.301], [2.611, 6.696, 11.984], [2.366, 0.271, 0.672], [3.498, 1.042, 9.993], [6.817, 9.085, 1.363], [7.427, 10.285, 4.204], [5.711, 11.563, 11.701], [5.486, 4.614, 0.814], [7.462, 5.231, 10.674], [9.166, 7.455, 2.93], [0.6, 9.568, 0.191], [6.829, 7.309, 5.882], [1.095, 9.55, 4.77]]}}, "structure_relaxed_by_dft": {"cubic_cell_side_angstrom": 12.363, "positions_angstrom": {"Al": [[7.748, 4.588, 7.731], [0.063, 4.514, 11.24], [8.038, 9.522, 10.896], [12.338, 5.011, 6.878], [6.043, 8.442, 8.548], [6.394, 6.604, 3.145], [11.43, 7.285, 8.838], [0.8, 7.756, 7.031], [2.062, 6.741, 5.057], [2.528, 10.609, 2.638], [2.439, 0.873, 7.114], [11.867, 12.135, 12.088], [6.425, 12.102, 6.478], [10.457, 10.044, 4.363]], "Si": [[7.757, 6.271, 0.923], [1.076, 1.617, 11.125], [5.687, 9.746, 6.33], [2.46, 11.072, 10.886], [0.607, 2.593, 5.867], [11.646, 8.885, 2.498], [1.684, 10.511, 7.174], [4.772, 1.708, 0.266], [3.86, 7.943, 9.746], [10.517, 5.037, 3.148], [8.46, 2.833, 5.542], [4.603, 7.342, 1.481], [3.605, 3.696, 9.0], [7.356, 11.665, 1.72], [9.282, 12.28, 2.985], [0.089, 7.322, 11.111], [10.237, 1.255, 0.989], [8.54, 2.825, 10.713], [4.343, 1.7, 4.827], [4.435, 6.237, 5.716], [10.214, 12.199, 8.341], [6.205, 0.148, 9.213], [9.26, 8.331, 5.873], [1.813, 4.853, 1.481], [4.611, 5.213, 10.748]], "Zr": [[1.912, 5.895, 9.103], [10.497, 2.294, 3.719], [1.001, 2.879, 8.707], [9.575, 5.335, 5.71], [4.118, 10.842, 8.598], [8.117, 1.699, 8.166], [4.868, 12.137, 2.463], [3.794, 5.486, 3.247], [7.494, 1.927, 0.914], [8.041, 10.412, 8.069], [10.666, 2.441, 7.171], [5.27, 5.715, 8.226], [9.735, 10.353, 0.995], [8.615, 7.343, 8.627], [5.102, 2.081, 7.398], [10.72, 10.003, 10.195], [10.9, 1.824, 10.336], [1.424, 8.986, 9.511], [9.674, 7.268, 11.634], [6.981, 1.177, 4.049], [3.515, 8.329, 7.047], [4.444, 8.701, 3.935], [2.956, 3.98, 6.18], [1.867, 7.664, 2.384], [2.814, 3.478, 11.699], [0.563, 12.06, 9.195], [7.914, 4.234, 3.113], [5.895, 2.722, 10.346], [3.802, 9.547, 0.187], [11.983, 11.863, 2.57], [3.716, 11.337, 5.379], [5.97, 4.079, 5.198], [8.541, 0.071, 10.967], [11.6, 7.198, 4.652], [11.87, 6.418, 1.237], [12.298, 12.318, 5.913], [6.013, 7.541, 11.377], [0.251, 2.592, 1.258], [11.206, 9.811, 7.209], [9.734, 4.176, 0.518], [0.725, 4.453, 3.872], [3.584, 2.822, 2.495], [9.282, 0.001, 5.693], [1.774, 1.136, 3.834], [10.317, 4.644, 9.222], [2.626, 6.705, 12.012], [2.399, 0.31, 0.725], [3.54, 1.038, 10.002], [6.838, 9.029, 1.407], [7.458, 10.292, 4.271], [5.809, 11.547, 11.753], [5.537, 4.593, 0.848], [7.449, 5.187, 10.705], [9.108, 7.503, 3.036], [0.645, 9.626, 0.237], [6.846, 7.298, 5.922], [1.053, 9.552, 4.747]]}}, "run_times": ["tight r²SCAN relaxation in our DFT code, 6 runs (96 to 104 atoms): 22 to 67 s each on 16 vCPUs (AMD EPYC, Intel Xeon).", "r²SCAN relaxations in our DFT code at a strain of each sign, 24 runs (96 to 104 atoms): 31 to 112 s each on 16 vCPUs (AMD EPYC, Intel Xeon)."]}